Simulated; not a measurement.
{"molecule": "Ti(GeH3)(NMe2)3", "what": "The cross section and rate for the ionisation of tris(dimethylamido)(germyl)titanium by electrons, with its polarisability, in the gas", "formula": "C6H21GeN3Ti", "ligands": {"GeH3": "germyl", "NMe2": "dimethylamido"}, "about": "Each species is calculated as one molecule in vacuum, in its lowest form found. Molecules are chosen to fill series, and some have never been made.", "series": ["The ions of M(GeH3)(NMe2)3, in the gas", "The ions of Ti(NMe2)3X, in the gas"], "method": {"structure": "The lowest form found of the neutral, a singlet, from starts that the learned potential OrbMol-v2 proposed. It was relaxed in ωB97X-D3(BJ), in PySCF.", "cross_section": "The binary-encounter-Bethe (BEB) model of Kim and Rudd (Phys. Rev. A 50, 3954), a formula with no fitted constant, on the binding and kinetic energies of Hartree–Fock orbitals from PySCF 2.15.1. Those are in def2-TZVP. The level with the largest share (97%) of the orbital that ωB97X-D3(BJ)'s ion lacks is moved to ωB97M-V's vertical ionisation energy, as is any that lies above that, and the others keep Hartree–Fock's energies, which are often too deep. The rates depend strongly on those levels, so they're rougher than the peak. It's the total over all the ions that a collision gives, but leaves out excitation followed by autoionisation. Orbitals of like energies are listed together. Atoms beyond Ne have that basis uncontracted, and SBKJC core potentials, after Huo and Kim (Chem. Phys. Lett. 319, 576). Ionisation from those cores is left out.", "on_G₀W₀'s_levels": "The same sum, on ωB97X-D3(BJ)'s orbitals in that basis, with their binding energies from PySCF's G₀W₀ (density-fitted, by analytic continuation), and with no level moved. Each estimates a band of the photoelectron spectrum, without spin–orbit coupling, though beyond about 20 eV a real band often breaks up into satellites. Levels that DFT puts deeper than 40 eV only keep DFT's energies, and are marked so. A level's make-up is Löwdin's, in the free atoms' orbitals.", "dipole_and_polarisability": "ωB97M-V without its VV10 term, in PySCF, with all electrons in x2c-TZVPPall and diffuse functions. The polarisability is the electronic part alone, from the dipole in small static fields."}, "checks_against_measurements": ["On 1 measured peak cross section of a transition metal's compound, BEB on Hartree–Fock's levels is off by 0.30 Å² (2.0%), but that is too few to judge. BEB on G₀W₀'s levels is off by 9.7%.", "The rates, and the cross sections away from the peak, aren't checked.", "On 23 measured first photoelectron bands of transition metals' compounds (mostly closed shells), G₀W₀ is off by a mean of 0.25 eV (2.6%) and at most 0.7 eV, which passes the limit of 5% that was set beforehand. Their deeper levels aren't checked.", "On 16 measured polarisabilities (of hydrides, halides, three metallocenes and OsO4), ωB97M-V is off by a mean of 0.31 Å³ (3.6%), which passes the limit of 6% that was set beforehand, as do its trends. It had no case like this one, so this counts as unchecked."], "vertical_ionisation_energy_eV": {"ωB97M-V": 7.99, "PBE0-D3(BJ)": 7.78, "r²SCAN-D4": 7.58, "B2GP-PLYP-D3(BJ)": 7.8}, "Hartree–Fock_orbitals_[binding_eV,kinetic_eV,electrons]": [[9.1, 24.8, 2, "moved to the ionisation energy"], [9.7, 41.2, 6], [11.5, 14.0, 4], [12.7, 41.9, 2], [12.9, 46.3, 4], [14.1, 33.3, 6], [14.9, 27.6, 6], [16.5, 33.9, 6], [17.0, 26.3, 2], [17.1, 29.1, 8], [17.7, 27.9, 2], [18.8, 9.7, 2], [22.6, 40.6, 6], [26.1, 36.9, 6], [32.2, 47.7, 6], [51.6, 66.0, 6], [81.9, 37.6, 2], [306.3, 436.0, 12], [422.8, 601.9, 6]], "BEB_cross_section_Å²": {"8 eV": 0.00261, "10 eV": 0.635, "12 eV": 2.0, "15 eV": 4.99, "20 eV": 11.5, "30 eV": 21.4, "50 eV": 29.3, "70 eV": 30.9, "100 eV": 30.0, "200 eV": 23.7, "500 eV": 13.9, "1000 eV": 8.42}, "its_peak": {"eV": 73, "Å²": 30.9}, "BEB_rate_coefficient_for_Maxwellian_electrons_m³_per_s": {"kT = 2 eV": {"value": 1.1e-15, "with_the_methods'_highest_and_lowest_ionisation_energies": [1.1e-15, 1.3e-15]}, "kT = 3 eV": {"value": 7.5e-15, "with_the_methods'_highest_and_lowest_ionisation_energies": [7.5e-15, 8.1e-15]}, "kT = 5 eV": {"value": 4.4e-14, "with_the_methods'_highest_and_lowest_ionisation_energies": [4.4e-14, 4.6e-14]}, "kT = 10 eV": {"value": 2.2e-13, "with_the_methods'_highest_and_lowest_ionisation_energies": [2.2e-13, 2.2e-13]}}, "on_G₀W₀'s_levels": {"G₀W₀_levels_[binding_eV,kinetic_eV,electrons,make-up]": [[8.1, 25.7, 2, "55% Ge 4p"], [8.6, 44.7, 6, "62% N 2p"], [10.8, 14.5, 4, "56% H 1s, 39% Ge 4p"], [11.3, 44.6, 2, "44% N 2p, 22% C 2p"], [11.4, 50.5, 4, "41% N 2p, 20% C 2p"], [13.2, 33.6, 6, "53% C 2p, 34% H 1s"], [14.0, 28.3, 6, "59% C 2p, 37% H 1s"], [15.1, 34.3, 6, "49% C 2p, 26% N 2p"], [15.4, 32.2, 4, "48% C 2p, 22% H 1s"], [15.7, 27.5, 6, "51% C 2p, 24% H 1s"], [16.1, 27.9, 2, "46% C 2p, 23% H 1s"], [16.8, 9.5, 2, "53% Ge 4s, 38% H 1s"], [19.9, 41.7, 6, "32% H 1s, 22% C 2s"], [22.9, 38.1, 6, "47% C 2s, 31% H 1s"], [27.2, 48.3, 6, "42% N 2s, 27% C 2s"], [43.9, 64.8, 6, "97% Ti 3p", "DFT's"], [69.1, 36.9, 2, "95% Ti 3s", "DFT's"], [280.3, 435.5, 12, "99% C 1s", "DFT's"], [391.8, 601.4, 6, "100% N 1s", "DFT's"]], "BEB_cross_section_Å²": {"10 eV": 1.12, "12 eV": 3.05, "15 eV": 6.96, "20 eV": 15.0, "30 eV": 26.0, "50 eV": 34.3, "70 eV": 35.7, "100 eV": 34.4, "200 eV": 26.9, "500 eV": 15.6, "1000 eV": 9.42}, "its_peak": {"eV": 70, "Å²": 35.7}, "BEB_rate_coefficient_for_Maxwellian_electrons_m³_per_s": {"kT = 2 eV": 1.6e-15, "kT = 3 eV": 1e-14, "kT = 5 eV": 5.8e-14, "kT = 10 eV": 2.7e-13}, "agreement": "Its first level, at 8.10 eV, is 1% above ωB97M-V's vertical ionisation energy. Its peak is 15% above that on Hartree–Fock's levels, and its rate at kT = 3 eV is 39% above theirs."}, "in_ωB97M-V": {"dipole_moment_D": 4.02, "mean_polarisability_Å³": 27.8}, "atoms_in_ωB97X-D3(BJ)_Å": "Ti 0.000 0.000 0.000; Ge -1.539 -1.652 1.280; H -2.641 -2.318 0.411; H -0.800 -2.854 1.932; H -2.328 -1.016 2.459; C 1.707 -1.387 -2.103; N 0.454 -0.888 -1.583; C -0.696 -1.193 -2.419; H 1.694 -2.489 -2.206; H 2.535 -1.111 -1.435; H 1.922 -0.960 -3.101; H -1.624 -0.821 -1.951; H -0.820 -2.283 -2.555; H -0.608 -0.726 -3.419; C 2.213 -0.921 1.420; N 1.457 0.289 1.137; C 1.937 1.458 1.839; H 1.776 -1.784 0.888; H 2.194 -1.166 2.498; H 3.269 -0.825 1.104; H 1.886 1.322 2.937; H 1.335 2.339 1.572; H 2.989 1.676 1.578; C -1.472 2.160 0.963; N -1.047 1.526 -0.275; C -1.569 2.156 -1.466; H -1.076 1.612 1.835; H -2.574 2.161 1.059; H -1.118 3.206 1.028; H -1.251 3.214 -1.530; H -1.199 1.641 -2.365; H -2.675 2.138 -1.485", "run_times": ["ωB97X-D3(BJ) relaxations of a neutral species, with its vibrations, and its single points in four functionals and with spin–orbit coupling, and its ions at that structure, its Hartree–Fock orbitals and its dipole in small fields, in PySCF (32 atoms): 3,115 s on 16 vCPUs (AMD EPYC).", "ωB97X-D3(BJ) single points of a neutral and its cation, with the neutral's Hartree–Fock orbitals and G0W0 levels, in PySCF (32 atoms): 744 s on 16 vCPUs (Intel Xeon)."]}